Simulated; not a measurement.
{"formula": "Fe4Co5", "space_group": "I4/mmm", "property": "electric field gradients and quadrupole couplings", "method": {"name": "r²SCAN", "program": "dft", "known_error": "In our tests on 74 crystals, none a known magnet or with a U, 83 quadrupole couplings lay typically 10% from the measured ones, but small ones can be far off, and in four salts with nearly degenerate d orbitals Fe's Mössbauer splittings were mostly 1.6 to 3 times too large."}, "notes": ["The gradients are for atoms at rest. Vzz is the tensor's principal value of largest size. A coupling is the size of eQVzz/h, for the isotope's tabulated quadrupole moment Q (Stone, IAEA, INDC(NDS)-0833, 2021). A site's number counts its element's sites in the structure's order.", "The gradients are those of the magnetic state, whose order, uneven filling of the orbitals or slight distortion can give a site a gradient or an asymmetry that the structure's symmetry forbids. Where it makes a site's atoms differ, the largest is given. An NQR line leaves out the hyperfine field of that order, which would split it.", "The remaining notes are on the crystal's structure and ground state.", "r²SCAN puts the magnetic metals Cr, Fe and Co too low in energy beside many of their compounds, so one that has been made can seem unstable, most of all where that element is among its competing phases.", "r²SCAN can give a metal moments that are too large, or that the real one lacks, and can choose the wrong order."], "caution": "Some of these results are doubtful; see the notes after them.", "values": {"sites": {"Fe": {"Vzz_1e21_V_per_m2": 0.6, "asymmetry": 0.32}, "Co1": {"Vzz_1e21_V_per_m2": -0.55, "asymmetry": 0.0, "Vzz_axis": "along c", "isotope": "59Co", "quadrupole_coupling_size_MHz": 5.56, "highest_NQR_line_MHz": 1.19}, "Co2": {"Vzz_1e21_V_per_m2": -0.22, "asymmetry": 0.5, "Vzz_axis": "along c", "isotope": "59Co", "quadrupole_coupling_size_MHz": 2.23, "highest_NQR_line_MHz": 0.466}}}, "structure": {"cell": {"a": 8.501, "c": 2.83}, "sites": [["Fe", "8h", 0.335, 0.335, 0], ["Co", "2a", 0, 0, 0], ["Co", "8i", 0.3333, 0, 0]], "relaxed_in": "r²SCAN", "starting_structure": "a calculated one from the Alexandria database"}, "ground_state": {"method": "r²SCAN", "program": "dft", "energy_above_hull_meV_per_atom": 51, "magnetic_order": "ferromagnetic"}, "notes_on_the_results": {"notes": ["At Co2, a coarser mesh of k-points changes the gradient by 8%.", "By Löwdin's projections, Co1's d orbitals hold 7.78 electrons, and dxy + dx²−y² − (dxz + dyz)/2 − dz² is −0.01, with z along the axis of Vzz; Co2's d orbitals hold 7.74 electrons, and dxy + dx²−y² − (dxz + dyz)/2 − dz² is −0.01, with z along the axis of Vzz. These counts move charge from anions to cations, so they compare only between sites with like neighbours, and to about 0.03 electron. A positive imbalance makes Vzz more positive, but uneven p orbitals, which aren't counted, often outweigh it.", "At Fe, a coarser mesh of k-points may change the gradient by up to a quarter, or by 0.04 × 10²¹ V/m² where it is small."]}, "run_times": {"this_property": ["r²SCAN single point with electric field gradients, 2 runs (9 atoms, spin-polarised): 54 s (2,187 k-points) and 97 s (3,993 k-points) on 16 vCPUs (AMD EPYC).", "r²SCAN single point (9 atoms, 768 k-points, spin-polarised): 1.9 min on 4 vCPUs (AMD EPYC).", "Together these used 48 vCPU-minutes."]}}